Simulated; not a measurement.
{"formula": "TiCu4ZnAl2", "space_group": "I4_1/amd", "property": "plasma frequency and Fermi velocity", "method": {"name": "r²SCAN", "program": "The DFT code and BoltzTraP2 26.3.1", "known_error": "In our tests on 28 metals, its plasma frequencies missed the measured ones by 13% in the median and were mostly too high, most of all in the magnets Fe and FeSn, at 1.7 and 2.6 times the measured."}, "notes": ["BoltzTraP2 interpolated the bands from 278 irreducible k-points. The sums over the Fermi surface are at 300 K, without spin–orbit coupling. The plasma frequency is Drude's, unscreened. All electrons are taken to have one mean free path λ, which isn't calculated. Correlations that make electrons heavier are left out."], "values": {"plasma_frequency_eV": 3.49, "rms_fermi_velocity_1e5_m_per_s": 5.83, "resistivity_times_mean_free_path_1e-16_ohm_m2": 24.4, "lowest_plasma_frequency_eV": 2.82, "highest_plasma_frequency_eV": 3.78, "resistivity_times_mean_free_path_along_best_axis_1e-16_ohm_m2": 20.2, "resistivity_times_mean_free_path_along_worst_axis_1e-16_ohm_m2": 41.7}, "structure": {"origin_choice": 2, "cell": {"a": 5.861, "c": 12.237}, "sites": [["Ti", "4a", 0, 0.75, 0.125], ["Cu", "16f", 0.2525, 0, 0], ["Zn", "4b", 0, 0.25, 0.375], ["Al", "8e", 0, 0.25, 0.1228]], "relaxed_in": "r²SCAN", "starting_structure": "a calculated one from the Open Quantum Materials Database"}, "ground_state": {"method": "r²SCAN", "program": "dft", "energy_above_hull_meV_per_atom": 65, "magnetic_order": "none"}, "notes_on_the_results": {"notes": ["The plasma frequency is 3.78 eV in the ab plane and 2.82 along c, with a root mean square of 3.49. On their own k-mesh, these sums have 0.18 states per eV and atom at the Fermi level.", "The resistivity times λ is 20.2 × 10⁻¹⁶ Ω m² in the ab plane and 41.7 along c, with a harmonic mean of 24.4."]}, "run_times": {"this_property": ["r²SCAN single point with band energies, 5 runs (16 atoms, 200 k-points): from 8 s (bands at 46 k-points) to 29 s (bands at 278 k-points) on 16 vCPUs, summing to 86 s.", "BoltzTraP2, band interpolation and Boltzmann transport, 3 runs (16 atoms): from 6 s (9 bands, 46 irreducible k-points) to 8 s (10 bands, 278 irreducible k-points) on 4 vCPUs (Intel Xeon), summing to 21 s.", "Together these used 24 vCPU-minutes."]}}